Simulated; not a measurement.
{"material": "ZrGa on AlGaN₂(0001)", "family": "contacts to nitride semiconductors", "design": {"semiconductor": "AlGaN2", "face": "(0001)", "contact": "ZrGa"}, "name": "ZrGa on AlGaN₂(0001)", "semiconductor": "AlGaN2", "semiconductor_face": "(0001)", "contact": "ZrGa", "contact_structure": "relaxed from COD 1522708", "contact_space_group": "I4_1/amd", "spin": "none, so any magnetic order is left out", "terminating_element": null, "segregated_element": null, "method": "Periodic cells of alternating semiconductor and contact, each with two interfaces and its own orientation of the contact, which takes the strain. The learned potential PET-MAD chose each cell's endings and arrangement. Our DFT code then relaxed all but the semiconductor's middle in r²SCAN (PAW, 480 eV). A barrier joins r²SCAN's Fermi level to the bulk's HSE06 band edges through the electrostatic potential in that middle, with spin–orbit coupling in the valence edge. It is the named face's, and the interface energy is the mean of that face's and the opposite one's. The interface energy is against the bulk semiconductor and the strained contact, whose strain energy is the learned potential's, at the chemical potentials given, which are in the middle of any range that is left free, and against the pure element for any added atoms. That with no reservoir has each cell at the potentials that favour it least, of those that the two crystals allow with the difference between the two mixed elements held as given. A relaxation has settled once its forces are under 0.12 eV/Å and the next step promises under 0.03 eV, or once they are under 0.35 eV/Å and two steps have gained under 0.03 eV.", "check_against_measurements": {"summary": "This method failed its comparison with measurements on such contacts. Against published electron barriers of 13 contacts on GaN and AlN, it was 1.16 eV off (root mean square), though studies of n-type and p-type layers differ by more than that among themselves. Within one study, the difference between two contacts was 1.00 eV off, which is worse than the 0.42 eV of predicting none. AlGaN₂, BN, most compounds and interface energies are unchecked. That comparison came before the search was made to favour stoichiometric faces, and a rerun of most of its cases was still worse than predicting none. The calculated gaps of GaN and AlN are 3.15 and 5.61 eV, against a measured 3.43 (Liu et al., MRS Proceedings) and 6.02 (Physical Review B 82, 075208, 2010). So these values are this method's, and aren't known to be a real contact's.", "properties": {}}, "notes": ["across this face the ordered alloy is a stack of pure planes, and each face is tried with only three of its four endings, so which parent compound's layer the contact meets, and a surplus of up to a plane, needn't be a preference", "on this polar face the barrier is rough, as the potential's slope in the semiconductor's middle is followed in a straight line to the face", "every interface is clean and at 0 K; the search lets the outer 3 to 4 Å of each crystal mix, which for a reactive metal can take up most or all of the contact, as that may be only 11 Å thick", "the search is short and can miss the lowest arrangement, and the barriers have no image lowering or band bending", "the k-mesh is shifted to leave out the zone's centre, so states at a band's very edge aren't sampled; a negative barrier means that the Fermi level lies in the band, and its size is rough", "VASP supplied the band edges' small steps from the k-mesh to the true extrema, and the spin–orbit shift", "the two mixed elements' chemical potentials differ as the energies of formation of AlN and GaN do, or as nearly as the contact allows", "in choosing the cells, any more or less N than a stoichiometric face has was priced at whichever end of the semiconductor's range of chemical potentials favours it least", "AlGaN₂ is an ordered crystal, which stands for the alloy with equal parts", "the search could add or remove outer atoms, so the element that meets the contact needn't be the one that usually ends this face"], "caution": "Some of these results are doubtful; see the notes after them.", "electron_barrier_eV": -0.07, "hole_barrier_eV": 4.26, "hse06_band_gap_eV": 4.18, "interface_energy_J_per_m2": 0.91, "interface_energy_with_no_reservoir_J_per_m2": 1.88, "values_are": "means over the cells", "cells_without_a_result": 0, "barrier_standard_error_eV": 0.27, "barrier_standard_error_is": "from the 0.27 eV by which such a contact's cells usually scatter", "chemical_potentials_against_the_elements_eV": {"Al": -2.6, "Ga": -0.65, "N": -0.65, "Zr": -0.82}, "cells": [{"contact_face": "(001)", "contact_strains_percent": [-0.5, -4.3], "area_angstrom2": 42.8, "formula": "Al20Ga43N49Zr22", "electron_barrier_eV": -0.07, "hole_barrier_eV": 4.26, "interface_energy_J_per_m2": 0.91, "rough_electron_barrier_at_the_opposite_face_eV": 1.8, "k_mesh": [6, 4, 1], "largest_force_eV_per_angstrom": 0.064, "relaxation_settled": true, "thickest_mixed_layer_angstrom": 1.8, "contact_atoms": 40, "contact_atoms_over_3.6_angstrom_from_the_semiconductors": 24, "structure_from_the_learned_potential": {"lattice_angstrom": [[0.0, 5.448, 0.0], [-7.864, -2.724, 0.0], [-2.653, -0.283, 42.023]], "species": ["Zr", "Zr", "Zr", "Ga", "Ga", "Ga", "Ga", "Ga", "Ga", "Zr", "Zr", "Zr", "N", "N", "N", "N", "N", "Ga", "Ga", "Ga", "Ga", "Ga", "N", "N", "N", "N", "N", "Al", "Al", "Al", "Al", "Al", "N", "N", "N", "N", "N", "Ga", "Ga", "Ga", "Ga", "Ga", "N", "N", "N", "N", "N", "Al", "Al", "Al", "Al", "Al", "N", "N", "N", "N", "N", "Ga", "Ga", "Ga", "Ga", "Ga", "N", "N", "N", "N", "N", "Al", "Al", "Al", "Al", "Al", "N", "N", "N", "N", "N", "Ga", "Ga", "Ga", "Ga", "Ga", "Al", "Al", "N", "N", "N", "N", "Al", "N", "Al", "Al", "Ga", "N", "N", "Ga", "N", "Ga", "Ga", "N", "N", "Ga", "Zr", "N", "N", "Zr", "Zr", "N", "Zr", "N", "Zr", "Zr", "Zr", "Ga", "Ga", "Ga", "Ga", "Ga", "Ga", "Zr", "Zr", "Zr", "Zr", "Zr", "Zr", "Ga", "Ga", "Ga", "Ga", "Ga", "Ga", "Zr", "Zr", "Zr"], "cartesian_positions_angstrom": [[-2.344, 2.547, -15.697], [-7.576, 2.53, -15.693], [-4.957, -0.188, -15.685], [-7.595, -0.195, -14.961], [-2.332, -0.173, -14.956], [-4.96, 2.549, -14.92], [-6.251, 1.102, -13.392], [-3.621, 3.926, -13.352], [-1.02, 1.176, -13.356], [-0.964, 3.877, -12.412], [-3.668, 1.186, -12.402], [-6.263, -1.688, -12.288], [-4.743, 2.664, -10.667], [-7.838, 2.653, -10.659], [-6.293, -0.181, -10.578], [-1.578, 2.851, -10.527], [-3.147, 0.139, -10.505], [-6.289, 1.684, -9.937], [-0.06, 1.78, -9.878], [-4.659, -0.934, -9.872], [-1.6, 4.66, -9.775], [-3.124, 1.943, -9.759], [-6.289, 1.79, -7.954], [-0.016, 1.802, -7.923], [-4.703, -0.922, -7.919], [-1.573, 4.563, -7.867], [-3.145, 1.842, -7.857], [-6.292, -0.014, -7.344], [-7.843, 2.719, -7.316], [-4.74, 2.72, -7.311], [-3.156, 0.008, -7.291], [-1.56, 2.734, -7.29], [-6.292, -0.003, -5.454], [-3.151, 0.003, -5.422], [-4.728, 2.724, -5.433], [0.007, -0.0, -5.437], [-1.569, 2.728, -5.421], [-7.858, -0.909, -4.756], [-4.725, -0.908, -4.756], [-6.292, 1.808, -4.755], [-1.57, 4.547, -4.753], [-3.149, 1.823, -4.753], [-7.864, -0.908, -2.798], [-4.718, -0.908, -2.798], [-6.291, 1.816, -2.798], [-1.573, 4.54, -2.798], [-3.145, 1.816, -2.798], [-6.291, 0.0, -2.226], [-3.145, 0.0, -2.226], [-4.718, 2.724, -2.226], [0.0, 0.0, -2.226], [-1.573, 2.724, -2.226], [-6.291, 0.0, -0.334], [-3.145, 0.0, -0.334], [-4.718, 2.724, -0.334], [0.0, 0.0, -0.334], [-1.573, 2.724, -0.334], [-7.864, -0.908, 0.334], [-4.718, -0.908, 0.334], [-6.291, 1.816, 0.334], [-1.573, 4.54, 0.334], [-3.145, 1.816, 0.334], [-7.864, -0.908, 2.3], [-4.718, -0.908, 2.3], [-6.291, 1.816, 2.3], [-1.573, 4.54, 2.3], [-3.145, 1.816, 2.3], [-6.291, 0.0, 2.872], [-3.145, 0.0, 2.872], [-4.718, 2.724, 2.872], [0.0, 0.0, 2.872], [-1.573, 2.724, 2.872], [-6.333, -0.016, 4.832], [-3.198, 0.036, 4.691], [-4.709, 2.706, 4.984], [-0.01, 0.023, 4.79], [-1.508, 2.725, 4.772], [-7.885, -0.936, 5.569], [-4.712, -0.836, 5.382], [-6.367, 1.796, 5.314], [-1.617, 4.549, 5.532], [-3.01, 1.79, 5.378], [-4.583, 2.658, 7.387], [-2.832, -0.164, 7.552], [-4.572, -0.943, 7.382], [-2.992, 1.742, 7.479], [0.077, 1.744, 7.628], [-6.138, 1.771, 7.888], [-6.121, -0.171, 8.108], [-1.528, 4.501, 8.595], [-1.509, 2.587, 8.378], [0.102, -0.018, 8.411], [-5.767, 1.682, 10.038], [-5.897, -0.221, 9.995], [-1.458, 2.433, 10.313], [-1.447, 4.409, 10.501], [-7.488, 2.599, 10.377], [-4.509, -1.053, 10.989], [-7.558, -0.818, 11.08], [-4.577, 2.513, 11.282], [-2.896, -0.22, 11.477], [-2.76, 1.734, 11.532], [-6.89, 2.356, 12.592], [-2.349, 1.897, 13.538], [-0.632, 4.465, 13.642], [-2.482, -0.289, 13.748], [-0.001, 2.357, 13.863], [-5.999, 0.876, 13.987], [-4.499, 2.343, 14.034], [-6.299, -1.832, 14.206], [-5.186, -0.445, 15.588], [-7.484, 2.286, 15.665], [-2.381, 2.17, 15.988], [-2.403, -0.52, 16.591], [0.182, 2.292, 16.711], [-4.945, 2.256, 16.792], [-6.306, 0.875, 18.285], [-3.665, 3.634, 18.321], [-1.077, 0.852, 18.273], [-1.063, 3.6, 19.025], [-6.312, -1.843, 19.007], [-3.678, 0.89, 19.026], [-6.302, 0.888, 21.107], [-3.682, 3.612, 21.126], [-1.061, 0.889, 21.11], [-1.057, 3.613, 21.868], [-6.305, -1.836, 21.861], [-3.681, 0.89, 21.869], [0.253, 2.251, 23.49], [-4.995, 2.25, 23.486], [-2.367, -0.473, 23.487], [0.251, 4.976, 24.253], [-4.99, -0.472, 24.24], [-2.371, 2.25, 24.238]]}, "structure_relaxed_in_r2scan": {"lattice_angstrom": [[0.0, 5.448, 0.0], [-7.864, -2.724, 0.0], [-2.595, -0.122, 41.805]], "species": ["Zr", "Zr", "Zr", "Ga", "Ga", "Ga", "Ga", "Ga", "Ga", "Zr", "Zr", "Zr", "N", "N", "N", "N", "N", "Ga", "Ga", "Ga", "Ga", "Ga", "N", "N", "N", "N", "N", "Al", "Al", "Al", "Al", "Al", "N", "N", "N", "N", "N", "Ga", "Ga", "Ga", "Ga", "Ga", "N", "N", "N", "N", "N", "Al", "Al", "Al", "Al", "Al", "N", "N", "N", "N", "N", "Ga", "Ga", "Ga", "Ga", "Ga", "N", "N", "N", "N", "N", "Al", "Al", "Al", "Al", "Al", "N", "N", "N", "N", "N", "Ga", "Ga", "Ga", "Ga", "Ga", "Al", "Al", "N", "N", "N", "N", "Al", "N", "Al", "Al", "Ga", "N", "N", "Ga", "N", "Ga", "Ga", "N", "N", "Ga", "Zr", "N", "N", "Zr", "Zr", "N", "Zr", "N", "Zr", "Zr", "Zr", "Ga", "Ga", "Ga", "Ga", "Ga", "Ga", "Zr", "Zr", "Zr", "Zr", "Zr", "Zr", "Ga", "Ga", "Ga", "Ga", "Ga", "Ga", "Zr", "Zr", "Zr"], "cartesian_positions_angstrom": [[-2.333, 2.54, -15.632], [-7.58, 2.511, -15.641], [-4.953, -0.192, -15.643], [-7.578, -0.218, -14.937], [-2.341, -0.189, -14.938], [-4.958, 2.543, -14.939], [-6.246, 1.119, -13.386], [-3.634, 3.904, -13.337], [-1.026, 1.157, -13.346], [-0.977, 3.856, -12.456], [-3.667, 1.16, -12.424], [-6.285, -1.659, -12.349], [-4.74, 2.671, -10.606], [-7.832, 2.663, -10.618], [-6.287, -0.162, -10.538], [-1.58, 2.842, -10.499], [-3.147, 0.132, -10.467], [-6.287, 1.698, -9.94], [-0.056, 1.781, -9.895], [-4.662, -0.94, -9.88], [-1.591, 4.65, -9.793], [-3.131, 1.934, -9.767], [-6.289, 1.796, -7.918], [-0.015, 1.805, -7.901], [-4.702, -0.919, -7.89], [-1.571, 4.565, -7.853], [-3.143, 1.845, -7.835], [-6.291, -0.012, -7.354], [-7.844, 2.722, -7.325], [-4.737, 2.723, -7.316], [-3.153, 0.011, -7.306], [-1.559, 2.738, -7.304], [-6.291, -0.003, -5.438], [-3.148, 0.004, -5.409], [-4.725, 2.724, -5.415], [0.007, 0.0, -5.421], [-1.566, 2.73, -5.408], [-7.857, -0.908, -4.768], [-4.722, -0.907, -4.769], [-6.291, 1.808, -4.768], [-1.569, 4.547, -4.766], [-3.146, 1.823, -4.767], [-7.864, -0.908, -2.798], [-4.718, -0.908, -2.798], [-6.291, 1.816, -2.798], [-1.573, 4.54, -2.798], [-3.145, 1.816, -2.798], [-6.291, 0.0, -2.226], [-3.145, 0.0, -2.226], [-4.718, 2.724, -2.226], [0.0, 0.0, -2.226], [-1.573, 2.724, -2.226], [-6.291, 0.0, -0.334], [-3.145, 0.0, -0.334], [-4.718, 2.724, -0.334], [0.0, 0.0, -0.334], [-1.573, 2.724, -0.334], [-7.864, -0.908, 0.334], [-4.718, -0.908, 0.334], [-6.291, 1.816, 0.334], [-1.573, 4.54, 0.334], [-3.145, 1.816, 0.334], [-7.864, -0.908, 2.3], [-4.718, -0.908, 2.3], [-6.291, 1.816, 2.3], [-1.573, 4.54, 2.3], [-3.145, 1.816, 2.3], [-6.291, 0.0, 2.872], [-3.145, 0.0, 2.872], [-4.718, 2.724, 2.872], [0.0, 0.0, 2.872], [-1.573, 2.724, 2.872], [-6.308, -0.054, 4.762], [-3.132, -0.041, 4.8], [-4.723, 2.678, 4.77], [-0.012, -0.017, 4.775], [-1.553, 2.698, 4.783], [-7.866, -0.948, 5.506], [-4.739, -0.951, 5.391], [-6.321, 1.76, 5.411], [-1.539, 4.493, 5.46], [-3.128, 1.8, 5.404], [-4.745, 2.612, 7.896], [-3.147, -0.064, 7.704], [-4.706, -0.991, 7.378], [-3.125, 1.75, 7.386], [-0.008, 1.748, 7.491], [-6.344, 1.704, 7.327], [-6.266, -0.092, 8.047], [-1.567, 4.468, 7.494], [-1.596, 2.638, 8.145], [0.03, -0.07, 8.107], [-5.69, 1.945, 9.997], [-6.084, -0.034, 9.937], [-1.656, 2.637, 10.022], [-1.307, 4.379, 10.902], [-7.637, 2.645, 9.989], [-4.707, -0.906, 10.946], [-7.76, -0.883, 10.814], [-4.812, 2.731, 11.591], [-3.045, -0.053, 11.129], [-2.913, 1.89, 11.333], [-7.089, 2.285, 12.521], [-2.424, 2.008, 13.312], [-0.827, 4.218, 14.294], [-2.339, -0.155, 13.445], [-0.028, 2.339, 13.603], [-6.008, 0.83, 13.783], [-4.572, 2.388, 13.816], [-6.395, -1.884, 14.09], [-5.161, -0.385, 15.345], [-7.49, 2.446, 15.706], [-2.193, 2.668, 15.642], [-2.49, -0.052, 16.484], [0.309, 2.424, 16.679], [-4.772, 2.336, 16.624], [-6.202, 1.062, 18.186], [-3.602, 3.871, 18.138], [-1.032, 1.077, 18.165], [-0.978, 3.832, 18.841], [-6.248, -1.69, 18.858], [-3.608, 1.133, 18.957], [-6.229, 1.055, 20.99], [-3.608, 3.781, 20.972], [-0.991, 1.058, 20.994], [-0.99, 3.776, 21.695], [-6.23, -1.671, 21.701], [-3.611, 1.055, 21.74], [0.323, 2.41, 23.322], [-4.922, 2.422, 23.337], [-2.3, -0.322, 23.328], [0.322, 5.136, 24.044], [-4.924, -0.306, 24.052], [-2.298, 2.409, 24.045]]}}], "notes_on_the_results": {"notes": ["in cell 1 one or more of the contact's atoms have at least four N neighbours, as in their nitride, which the mixed layer's thickness can miss; the barrier is that of this reacted interface", "at electron barriers under 0.21 eV the Fermi level is inside r²SCAN's own conduction band, whose electrons may hold the barrier up", "in its cell the two crystals have mixed, so the interface isn't abrupt: the barrier there is that of the mixed layer found, and not of the contact's own crystal and face, and the interface energy includes the heat of that reaction, as far as this thin cell and short search let it go", "the search could add or remove atoms at the chemical potentials given, as if from a reservoir, and the interface energy includes what that gained; had the two crystals been their only source, with pure elements left over or the alloy's proportions shifted, the same cells would give 1.88 J/m², or less if those elements reacted in turn"]}, "run_times": ["structure search with the learned potential PET-MAD (134 atoms): 673 s on 16 vCPUs (AMD EPYC).", "r²SCAN relaxation in our DFT code (134 atoms): 444 s on 16 vCPUs (Intel Xeon).", "r²SCAN single point in our DFT code (134 atoms): 600 s on 16 vCPUs (AMD EPYC)."]}